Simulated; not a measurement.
{"formula": "LiIn5Se8", "space_group": "P-42m", "property": "Bader charges", "method": {"name": "r²SCAN+rVV10, with Bader's analysis of the density", "program": "our DFT code", "known_error": "In our tests on over 100 crystals, our DFT code's and VASP's mean charges of an element differed by 0.01 e in the median, and by about 0.3 e at most, in perchlorates, where our DFT code's match a calculation with all the electrons."}, "notes": ["Sites are numbered by element in the order of the structure's list, and are given only where an element's atoms differ by 0.05 e or more.", "A Bader charge is not an oxidation state: in a salt it's usually smaller, and in an alloy it also counts how the atoms share the space.", "Our own script averages the atoms' charges, and gives any maximum of the density on a bond between two like atoms of a non-metal or metalloid to those atoms.", "The remaining notes are on the crystal's structure and ground state.", "The gap in r²SCAN+rVV10 is typically 20 to 30% too narrow, by our tests."], "structure": {"cell": {"a": 5.787, "c": 11.711}, "sites": [["Li", "1a", 0, 0, 0], ["In", "1b", 0.5, 0.5, 0.5], ["In", "4m", 0, 0.5, 0.2427], ["Se", "4n", 0.2261, 0.2261, 0.3866], ["Se", "4n", 0.2655, 0.2655, 0.887]], "relaxed_in": "r²SCAN+rVV10", "starting_structure": "a calculated one, made by putting other elements into a structure from the Materials Project or the Crystallography Open Database and relaxing it with the learned potential PET-OMat"}, "values": {"mean_charges_e": {"Li": 0.88, "In": 1.12, "Se": -0.81}, "charges_of_unlike_sites_e": {"Se1": -0.77, "Se2": -0.85}, "mean_basin_volumes_Å3": {"Li": 3.8, "In": 21.1, "Se": 35.4}}, "ground_state": {"method": "r²SCAN+rVV10", "program": "our DFT code", "energy_above_hull_meV_per_atom": 11, "magnetic_order": "none"}, "notes_on_the_results": {"notes": ["The remaining notes are on the crystal's structure and ground state.", "The crystal lies 11 meV per atom above another structure of this formula, one from Alexandria in space group F-43m."]}, "run_times": {"this_property": ["Our DFT code, r²SCAN+rVV10 single point with Bader charges (14 atoms, 100 k-points): 60 s on 4 vCPUs (Intel Xeon)."]}}